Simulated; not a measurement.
{"formula": "CsCdH", "space_group": "Cmcm", "property": "electric field gradients and quadrupole couplings", "method": {"name": "r²SCAN+rVV10", "program": "dft", "known_error": "In our tests on 74 crystals, 83 quadrupole couplings of various elements lay typically 10% from the measured ones, and within 25% four times in five, though small ones can be far off."}, "notes": ["The gradients are for atoms at rest. Vzz is the tensor's principal value of largest size. A coupling is the size of eQVzz/h, for the isotope's tabulated quadrupole moment Q (Stone, IAEA, INDC(NDS)-0833, 2021).", "Our tests had no ²H."], "caution": "Some of these results are doubtful; see the notes after them.", "values": {"sites": {"Cs": {"Vzz_1e21_V_per_m2": 5.84, "asymmetry": 0.15, "Vzz_axis": "along a", "isotope": "133Cs", "quadrupole_coupling_size_MHz": 0.485, "highest_NQR_line_MHz": 0.104}, "Cd": {"Vzz_1e21_V_per_m2": 17.4, "asymmetry": 0.3}, "H": {"Vzz_1e21_V_per_m2": 0.33, "asymmetry": 0.1, "isotope": "2H", "quadrupole_coupling_size_MHz": 0.023, "highest_NQR_line_MHz": 0.018}}}, "structure": {"cell": {"a": 4.049, "b": 16.896, "c": 5.031}, "sites": [["Cs", "4c", 0, 0.1583, 0.25], ["Cd", "4c", 0, 0.4637, 0.25], ["H", "4c", 0, 0.3487, 0.25]], "relaxed_in": "r²SCAN+rVV10", "starting_structure": "a calculated one from the Alexandria database"}, "ground_state": {"method": "r²SCAN+rVV10", "program": "dft", "energy_above_hull_meV_per_atom": 77, "magnetic_order": "none"}, "notes_on_the_results": {"notes": ["At Cd and H, a coarser mesh of k-points may change the gradient by up to a quarter, or by 0.04 × 10²¹ V/m² where it is small."]}, "run_times": {"this_property": ["r²SCAN+rVV10 single point with electric field gradients, 2 runs (6 atoms): 10 s (1,080 k-points) and 16 s (2,352 k-points) on 16 vCPUs (Intel Xeon)."]}}